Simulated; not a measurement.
{"material": "amorphous SiO₂/largely crystalline HfO₂ with an oxide layer of 50% Nd and 50% P", "family": "dipole layers between amorphous silica and largely crystalline hafnia", "design": {"dopant": "Nd", "codopant": "P", "share": 50}, "added_cations_1e14_per_cm2": {"Nd": 3.63, "P": 3.63}, "method": "Learned potentials made this structure. NEP89 quenched the two films, and PET-MAD relaxed them, and then, with every mass set to 25 u, melted the middle of the stack at 5000 K, held it at 3200 K for 4.5 ps, cooled it to 1400 K in 9 ps and then to 100 K, and relaxed it. r²SCAN in our DFT code at 500 eV (PAW, Γ point, dipole correction) then relaxed it for up to 12 steps, towards 0.12 eV/Å. Atoms tagged 0 stayed where the potentials put them, and those tagged 2 moved as one body. The undoped stacks' and crystalline oxides' values were calculated beforehand in our DFT code, with the same PAW files. A threshold shift is the vacuum step of a blank, which is the same stack with a layer of HfO₂, less this stack's. The learned potential is poor for open 4f shells, so it melted La in place of Nd, and only the DFT relaxation tells the two apart. There Nd is trivalent, with its 4f electrons held in the core, so their levels are left out of the gap. In trials with P alone, no chain of bonds joined the silica to the hafnia in 3 of 16 cells. The shift of such a cell is that of two separate faces with the oxide between them, and not of a bonded gate stack.", "check_against_measurements": "This method missed its check: for six elements, differences between mean shifts were 0.32 V off, where 0.25 was allowed and predicting no change gives 0.44. That supports a large change's direction, and not its size. The other quantities are unchecked. No measured shift was compared for Nd. No measured shift was compared for P.", "limits": "There is no silicon channel, gate metal or fixed charge, and the layer was put at the interface by hand. The potentials have no explicit long-range electrostatics. PET-MAD's energies favour large dipoles more than r²SCAN's do, so it probably exaggerates differences between layers. The slab's free faces can set its gap. The melt's height is fixed by an assumed volume for each oxide, which the added thickness mostly repeats.", "note": "This is one small glass. Its step scatters from glass to glass by 0.6 to 1.2 V, depending on the layer, so only the mean of many is a prediction. A state's shares are as our DFT code divides it among the atoms, and another division would give other shares.", "caution": "Some of these results are doubtful; see the notes after them.", "zero_of_the_shifts": "The blank only adds HfO₂ to HfO₂, which should shift nothing, yet its vacuum step lies 0.26 ± 0.05 V from that of the stack with no layer, for an unknown cause. So the zero of these shifts is unsure by about that much, and those from the blank were mostly more negative than the measured ones.", "threshold_shift_of_all_cells_V": {"mean": -0.519, "standard_error": 0.081, "cells": 128, "mean_from_the_stack_with_no_layer": -0.254}, "r2SCAN": {"vacuum_step_hafnia_less_silica_eV": -1.343, "slab_gap_eV": 4.15, "highest_filled_state_shares": {"O": 0.95, "Si": 0.04, "Hf": 0.0, "P": 0.0, "Nd": 0.01}, "lowest_empty_state_shares": {"O": 0.4, "Si": 0.0, "Hf": 0.6, "P": 0.0, "Nd": 0.0}, "threshold_shift_V": -0.297, "largest_force_left_eV_per_angstrom": 0.055, "dopants": {"Nd": {"effective_coordination_number": 5.64, "oxygen_bond_angstrom": 2.384, "share_of_its_oxygens_on_Si": 0.18, "share_of_its_oxygens_on_Hf": 0.59}, "P": {"effective_coordination_number": 3.96, "oxygen_bond_angstrom": 1.538, "share_of_its_oxygens_on_Si": 0.19, "share_of_its_oxygens_on_Hf": 0.5}}, "Si_O_Si_bridges": 45, "oxygens_on_one_Si": 6, "O_O_bonds": 0}, "HSE06_on_that_structure": {"vacuum_step_hafnia_less_silica_eV": -1.463, "slab_gap_eV": 5.217}, "structure_from_the_learned_potentials": {"cell_angstrom": [10.5, 10.5, 30.0], "elements": "O O Si O Si O Si O O O O Si O Si O O Si O O O O O O Si O O O O Si O O O Si Si Si O O Si O O Si O Si O O Si Si O O Si O Si Si O Si Si O O O O O O O O O O O Si O O Si Si O O Hf Hf O O O Hf Hf O O O O Hf Hf O Hf O Hf Hf O O O O O O O Hf Hf O O O O O O O O O Hf Hf O O O Hf Hf O O Hf O Hf O O O O Hf O Hf Hf O Hf Hf O O O O O Hf O Hf O O O O P O P Nd O O O Nd O O O O O O Nd Nd P O O O P O O", "tags": "000011001110110101010000001100001000010110110011101011110100011001001010111221221112122122212111212211112111122112121222212221112221122212121221111111111111111111111111", "positions_angstrom": [[2.664, 7.051, 7.569], [5.564, 3.476, 8.041], [6.219, 0.589, 7.071], [2.446, 10.055, 8.981], [4.339, 4.652, 12.804], [8.64, 9.308, 11.929], [6.163, 3.412, 6.54], [1.375, 8.033, 5.536], [6.624, 10.245, 10.384], [5.336, 8.566, 11.783], [6.27, 0.241, 13.203], [8.824, 4.387, 7.358], [5.218, 3.218, 12.785], [5.302, 2.363, 11.368], [7.292, 1.156, 8.183], [0.063, 7.357, 12.289], [5.41, 6.345, 6.047], [4.136, 7.065, 9.938], [6.736, 7.254, 5.737], [0.269, 9.798, 10.33], [0.376, 8.959, 7.788], [8.032, 5.595, 8.038], [9.531, 3.603, 8.598], [0.558, 3.048, 8.62], [3.46, 4.846, 8.619], [6.916, 9.828, 6.336], [4.622, 0.885, 11.444], [6.788, 6.81, 10.309], [0.179, 8.973, 6.19], [4.008, 6.889, 5.353], [3.392, 2.081, 8.641], [5.607, 4.732, 5.723], [1.506, 3.956, 11.428], [7.649, 8.38, 6.528], [3.836, 6.4, 8.496], [9.908, 4.815, 6.218], [5.872, 1.86, 6.074], [9.642, 10.374, 11.313], [5.21, 6.528, 7.645], [1.349, 7.599, 9.845], [0.438, 1.774, 13.472], [7.77, 8.082, 8.139], [5.326, 7.12, 11.028], [9.301, 6.824, 10.053], [9.162, 8.438, 5.89], [3.307, 0.58, 8.018], [7.968, 6.817, 9.126], [10.446, 0.617, 12.518], [1.052, 3.02, 12.671], [0.934, 4.253, 6.112], [2.912, 4.532, 12.053], [4.21, 3.451, 8.904], [7.416, 1.049, 9.823], [6.756, 2.299, 10.659], [1.145, 9.102, 9.205], [5.762, 10.174, 11.785], [0.987, 2.714, 5.49], [4.511, 3.431, 10.463], [1.383, 4.032, 7.642], [1.86, 5.415, 5.479], [4.829, 0.07, 7.767], [1.288, 3.015, 10.089], [8.934, 0.994, 10.344], [2.594, 0.757, 6.563], [7.766, 3.491, 6.559], [0.686, 5.25, 10.961], [0.278, 0.039, 5.683], [2.464, 6.873, 5.949], [5.151, 5.93, 12.158], [0.528, 1.597, 7.872], [0.296, 6.817, 10.818], [1.073, 1.298, 6.342], [4.665, 1.727, 18.89], [4.73, 5.32, 18.966], [8.82, 5.114, 20.517], [2.429, 8.738, 24.227], [0.958, 8.741, 22.833], [9.027, 4.907, 13.926], [8.929, 8.749, 22.626], [2.431, 1.736, 24.226], [8.956, 8.919, 20.446], [10.458, 8.779, 19.078], [6.842, 2.12, 17.572], [1.283, 10.49, 24.647], [10.23, 0.148, 20.863], [2.43, 5.234, 24.224], [10.346, 3.488, 23.111], [1.898, 1.948, 19.556], [7.683, 5.24, 24.211], [3.728, 6.987, 24.596], [5.093, 6.989, 23.121], [3.579, 1.547, 20.557], [3.727, 10.488, 24.602], [7.794, 0.219, 20.229], [7.145, 5.986, 20.329], [4.744, 8.165, 18.617], [8.93, 1.739, 22.629], [9.684, 2.09, 18.542], [0.962, 5.237, 22.828], [5.091, 10.488, 23.123], [3.539, 5.448, 20.555], [7.033, 4.902, 17.847], [1.684, 7.043, 17.475], [1.907, 4.944, 19.525], [3.675, 8.742, 22.641], [7.598, 3.301, 19.813], [9.881, 6.942, 20.886], [4.524, 3.495, 20.834], [4.896, 10.406, 20.886], [6.205, 8.74, 22.827], [5.094, 3.488, 23.12], [5.627, 3.501, 18.735], [10.022, 3.478, 21.064], [6.207, 1.737, 22.834], [9.825, 5.178, 18.741], [10.348, 6.989, 23.109], [1.169, 0.038, 19.177], [8.98, 6.992, 24.579], [6.537, 10.487, 24.645], [7.682, 8.74, 24.212], [8.933, 5.241, 22.626], [6.306, 6.731, 18.701], [1.283, 3.489, 24.647], [8.978, 10.492, 24.589], [3.679, 1.736, 22.64], [4.884, 8.668, 15.732], [3.643, 8.725, 20.418], [7.44, 8.358, 19.357], [7.685, 1.738, 24.217], [10.345, 10.492, 23.114], [3.727, 3.484, 24.596], [3.288, 8.117, 17.004], [8.976, 1.836, 20.433], [6.207, 5.24, 22.826], [6.538, 3.492, 24.642], [1.285, 6.986, 24.642], [4.77, 7.052, 21.035], [8.978, 3.49, 24.582], [0.776, 6.72, 19.154], [3.679, 5.235, 22.64], [8.339, 3.438, 17.581], [0.961, 1.74, 22.832], [6.539, 6.991, 24.64], [2.265, 7.223, 20.464], [1.428, 1.127, 14.603], [2.239, 0.528, 15.833], [9.631, 2.408, 14.225], [3.882, 4.791, 15.966], [1.226, 3.455, 17.88], [9.866, 3.937, 16.184], [2.694, 9.402, 18.547], [4.237, 4.848, 14.414], [5.896, 1.528, 15.102], [7.708, 3.276, 15.435], [6.838, 10.046, 16.21], [2.356, 10.321, 20.802], [4.832, 3.774, 16.646], [2.457, 4.297, 16.087], [7.091, 8.141, 14.514], [6.241, 10.367, 18.622], [8.407, 7.29, 12.817], [6.425, 8.578, 15.798], [2.274, 9.5, 15.784], [4.085, 6.218, 16.457], [6.856, 7.617, 16.915], [9.069, 3.74, 14.845], [3.634, 1.126, 15.748], [1.457, 0.955, 17.106]]}, "structure_after_r2SCAN": {"cell_angstrom": [10.5, 10.5, 30.0], "elements": "O O Si O Si O Si O O O O Si O Si O O Si O O O O O O Si O O O O Si O O O Si Si Si O O Si O O Si O Si O O Si Si O O Si O Si Si O Si Si O O O O O O O O O O O Si O O Si Si O O Hf Hf O O O Hf Hf O O O O Hf Hf O Hf O Hf Hf O O O O O O O Hf Hf O O O O O O O O O Hf Hf O O O Hf Hf O O Hf O Hf O O O O Hf O Hf Hf O Hf Hf O O O O O Hf O Hf O O O O P O P Nd O O O Nd O O O O O O Nd Nd P O O O P O O", "tags": "000011001110110101010000001100001000010110110011101011110100011001001010111221221112122122212111212211112111122112121222212221112221122212121221111111111111111111111111", "positions_angstrom": [[2.664, 7.051, 7.569], [5.564, 3.476, 8.041], [6.219, 0.589, 7.071], [2.446, 10.055, 8.981], [4.249, 4.669, 12.668], [8.621, 9.385, 11.874], [6.163, 3.412, 6.54], [1.375, 8.033, 5.536], [6.583, 10.242, 10.331], [5.276, 8.593, 11.733], [6.156, 0.399, 13.063], [8.824, 4.387, 7.358], [5.08, 3.194, 12.771], [5.243, 2.327, 11.352], [7.292, 1.156, 8.183], [0.037, 7.306, 12.281], [5.41, 6.345, 6.047], [4.107, 7.105, 9.909], [6.736, 7.254, 5.737], [0.241, 9.849, 10.282], [0.376, 8.959, 7.788], [8.032, 5.595, 8.038], [9.531, 3.603, 8.598], [0.558, 3.048, 8.62], [3.46, 4.846, 8.619], [6.916, 9.828, 6.336], [4.512, 0.872, 11.287], [6.77, 6.84, 10.304], [0.179, 8.973, 6.19], [4.008, 6.889, 5.353], [3.392, 2.081, 8.641], [5.607, 4.732, 5.723], [1.42, 4.038, 11.314], [7.649, 8.38, 6.528], [3.836, 6.4, 8.496], [9.908, 4.815, 6.218], [5.872, 1.86, 6.074], [9.618, 10.437, 11.247], [5.21, 6.528, 7.645], [1.34, 7.652, 9.855], [0.241, 1.976, 13.297], [7.77, 8.082, 8.139], [5.291, 7.148, 10.994], [9.254, 6.9, 10.064], [9.162, 8.438, 5.89], [3.307, 0.58, 8.018], [7.948, 6.823, 9.118], [10.437, 0.73, 12.395], [0.786, 3.286, 12.578], [0.934, 4.253, 6.112], [2.837, 4.56, 11.908], [4.21, 3.451, 8.904], [7.381, 1.057, 9.814], [6.713, 2.284, 10.677], [1.137, 9.132, 9.199], [5.673, 10.202, 11.701], [0.987, 2.714, 5.49], [4.525, 3.456, 10.456], [1.383, 4.032, 7.642], [1.86, 5.415, 5.479], [4.829, 0.07, 7.767], [1.283, 2.983, 10.071], [8.906, 1.046, 10.284], [2.594, 0.757, 6.563], [7.766, 3.491, 6.559], [0.656, 5.296, 10.714], [0.278, 0.039, 5.683], [2.464, 6.873, 5.949], [5.123, 5.914, 12.062], [0.528, 1.597, 7.872], [0.27, 6.858, 10.786], [1.073, 1.298, 6.342], [4.335, 1.92, 18.512], [4.424, 5.526, 18.614], [8.504, 5.344, 20.088], [2.065, 8.965, 23.792], [0.594, 8.968, 22.398], [8.72, 4.978, 13.511], [8.565, 8.976, 22.191], [2.066, 1.963, 23.791], [8.603, 9.138, 20.001], [10.101, 9.015, 18.641], [6.536, 2.254, 17.217], [0.919, 10.716, 24.212], [9.886, 0.363, 20.449], [2.066, 5.461, 23.789], [9.982, 3.714, 22.676], [1.532, 2.19, 19.194], [7.319, 5.466, 23.776], [3.364, 7.213, 24.161], [4.728, 7.215, 22.686], [3.215, 1.766, 20.139], [3.362, 10.714, 24.166], [7.46, 0.439, 19.828], [6.842, 6.232, 19.924], [4.436, 8.434, 18.176], [8.565, 1.965, 22.194], [9.362, 2.304, 18.13], [0.597, 5.463, 22.393], [4.726, 10.715, 22.688], [3.176, 5.682, 20.131], [6.702, 5.079, 17.488], [1.318, 7.3, 17.007], [1.592, 5.186, 19.032], [3.311, 8.969, 22.205], [7.275, 3.512, 19.431], [9.553, 7.169, 20.446], [4.18, 3.707, 20.429], [4.549, 10.608, 20.457], [5.841, 8.966, 22.392], [4.73, 3.714, 22.685], [5.298, 3.697, 18.414], [9.695, 3.701, 20.633], [5.843, 1.963, 22.399], [9.515, 5.384, 18.305], [9.984, 7.215, 22.674], [0.829, 0.244, 18.771], [8.616, 7.218, 24.144], [6.173, 10.713, 24.21], [7.318, 8.966, 23.777], [8.569, 5.467, 22.19], [5.962, 6.944, 18.301], [0.918, 3.715, 24.212], [8.614, 10.718, 24.154], [3.315, 1.962, 22.205], [4.573, 8.7, 15.24], [3.295, 8.95, 19.984], [7.101, 8.596, 18.894], [7.32, 1.964, 23.781], [9.98, 10.718, 22.678], [3.363, 3.71, 24.161], [2.976, 8.31, 16.588], [8.647, 2.049, 20.02], [5.843, 5.466, 22.391], [6.174, 3.718, 24.206], [0.921, 7.212, 24.207], [4.423, 7.281, 20.594], [8.614, 3.717, 24.147], [0.443, 6.952, 18.685], [3.315, 5.461, 22.205], [7.994, 3.631, 17.196], [0.597, 1.966, 22.396], [6.175, 7.217, 24.205], [1.921, 7.438, 20.013], [1.319, 1.49, 14.399], [2.045, 0.751, 15.575], [9.332, 2.494, 13.957], [3.557, 4.929, 15.734], [0.827, 3.655, 17.541], [9.544, 4.139, 15.811], [2.344, 9.589, 18.144], [4.027, 4.977, 14.23], [5.671, 1.682, 14.912], [7.389, 3.439, 15.068], [6.425, 10.137, 15.95], [2.003, 10.535, 20.387], [4.496, 3.915, 16.422], [2.139, 4.415, 15.792], [6.894, 8.328, 14.166], [5.877, 10.584, 18.281], [8.34, 7.356, 12.657], [6.107, 8.682, 15.409], [1.977, 9.736, 15.417], [3.729, 6.356, 16.223], [6.518, 7.662, 16.48], [8.765, 3.859, 14.486], [3.48, 1.24, 15.573], [1.22, 1.189, 16.813]]}, "notes_on_the_results": {"known_limit": "Where our DFT code holds a lanthanide's 4f shell in the core, it uses pslibrary's PAW files with an added f projector. That projector was set by agreement with VASP, so a repeat in VASP isn't wholly independent. "}, "run_times": ["melt and quench of 2 cells with the learned potential PET-MAD, 64 runs (168 atoms): 2,090 to 5,038 s each on 4 vCPUs (AMD EPYC, Intel Xeon).", "r²SCAN relaxation in our DFT code, 128 runs (168 atoms): 156 to 801 s each on 16 vCPUs (AMD EPYC, Intel Xeon).", "HSE06 single point in our DFT code, 4 runs (168 atoms): 459 to 855 s each on 16 vCPUs (AMD EPYC, Intel Xeon)."]}